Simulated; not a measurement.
{"molecule": "Cu(OEt)", "what": "The cross section and rate for the ionisation of ethoxocopper by electrons, with its polarisability, in the gas", "formula": "C2H5CuO", "ligands": {"OEt": "ethoxo"}, "about": "Each species is calculated as one molecule in vacuum, in its lowest form found. Molecules are chosen to fill series, and some have never been made.", "series": ["The ions of M(OEt), in the gas", "The ions of CuX, in the gas"], "method": {"structure": "The lowest form found of the neutral, a singlet, from starts that the learned potential OrbMol-v2 proposed. It was relaxed in ωB97X-D3(BJ), in PySCF.", "cross_section": "The binary-encounter-Bethe (BEB) model of Kim and Rudd (Phys. Rev. A 50, 3954), a formula with no fitted constant, on the binding and kinetic energies of Hartree–Fock orbitals from PySCF 2.15.1. Those are in def2-TZVP. The level with the largest share (53%) of the orbital that ωB97X-D3(BJ)'s ion lacks is moved to ωB97M-V's vertical ionisation energy, as is any that lies above that, and the others keep Hartree–Fock's energies, which are often too deep. The rates depend strongly on those levels, so they're rougher than the peak. It's the total over all the ions that a collision gives, but leaves out excitation followed by autoionisation. Orbitals of like energies are listed together. Atoms beyond Ne have that basis uncontracted, and SBKJC core potentials, after Huo and Kim (Chem. Phys. Lett. 319, 576). Ionisation from those cores is left out.", "on_G₀W₀'s_levels": "The same sum, on ωB97X-D3(BJ)'s orbitals in that basis, with their binding energies from PySCF's G₀W₀ (density-fitted, by analytic continuation), and with no level moved. Each estimates a band of the photoelectron spectrum, without spin–orbit coupling, though beyond about 20 eV a real band often breaks up into satellites. Levels that DFT puts deeper than 40 eV only keep DFT's energies, and are marked so. A level's make-up is Löwdin's, in the free atoms' orbitals.", "dipole_and_polarisability": "ωB97M-V without its VV10 term, in PySCF, with all electrons in x2c-TZVPPall and diffuse functions. The polarisability is the electronic part alone, from the dipole in small static fields."}, "checks_against_measurements": ["On 1 measured peak cross section of a transition metal's compound, BEB on Hartree–Fock's levels is off by 0.30 Å² (2.0%), but that is too few to judge. BEB on G₀W₀'s levels is off by 9.7%.", "The rates, and the cross sections away from the peak, aren't checked.", "On 23 measured first photoelectron bands of transition metals' compounds (mostly closed shells), G₀W₀ is off by a mean of 0.25 eV (2.6%) and at most 0.7 eV, which passes the limit of 5% that was set beforehand. Their deeper levels aren't checked.", "On 16 measured polarisabilities (of hydrides, halides, three metallocenes and OsO4), ωB97M-V is off by a mean of 0.31 Å³ (3.6%), which passes the limit of 6% that was set beforehand, as do its trends. It had no case like this one, so this counts as unchecked."], "vertical_ionisation_energy_eV": {"ωB97M-V": 8.34, "PBE0-D3(BJ)": 8.23, "r²SCAN-D4": 8.18, "B2GP-PLYP-D3(BJ)": 8.53, "CCSD(T)": 8.5}, "Hartree–Fock_orbitals_[binding_eV,kinetic_eV,electrons]": [[9.5, 70.6, 2, "moved to the ionisation energy"], [9.6, 74.0, 2], [12.3, 152.5, 2], [13.0, 87.8, 2], [13.3, 90.5, 2], [13.8, 248.9, 4], [14.1, 187.6, 4], [15.0, 101.8, 2], [15.8, 60.1, 2], [16.4, 33.7, 2], [21.4, 40.2, 2], [26.3, 39.6, 2], [33.6, 68.2, 2], [92.3, 137.1, 6], [140.9, 72.0, 2], [305.0, 436.0, 4], [556.6, 794.5, 2]], "BEB_cross_section_Å²": {"10 eV": 0.226, "12 eV": 0.629, "15 eV": 1.43, "20 eV": 3.26, "30 eV": 6.1, "50 eV": 8.91, "70 eV": 9.9, "100 eV": 10.2, "200 eV": 9.03, "500 eV": 5.95, "1000 eV": 3.81}, "its_peak": {"eV": 97, "Å²": 10.2}, "BEB_rate_coefficient_for_Maxwellian_electrons_m³_per_s": {"kT = 2 eV": {"value": 3.3e-16, "with_the_methods'_highest_and_lowest_ionisation_energies": [3e-16, 3.5e-16]}, "kT = 3 eV": {"value": 2.2e-15, "with_the_methods'_highest_and_lowest_ionisation_energies": [2.1e-15, 2.3e-15]}, "kT = 5 eV": {"value": 1.3e-14, "with_the_methods'_highest_and_lowest_ionisation_energies": [1.2e-14, 1.3e-14]}, "kT = 10 eV": {"value": 6.4e-14, "with_the_methods'_highest_and_lowest_ionisation_energies": [6.3e-14, 6.4e-14]}}, "on_G₀W₀'s_levels": {"G₀W₀_levels_[binding_eV,kinetic_eV,electrons,make-up]": [[8.5, 92.9, 2, "68% O 2p"], [8.7, 97.2, 2, "50% O 2p, 20% Cu 3d"], [10.1, 216.1, 2, "76% Cu 3d"], [10.6, 257.2, 4, "100% Cu 3d"], [10.9, 203.1, 4, "76% Cu 3d"], [12.7, 51.7, 2, "39% C 2p, 31% H 1s"], [12.9, 42.9, 2, "47% C 2p, 33% H 1s"], [13.7, 59.3, 2, "47% C 2p, 33% O 2p"], [14.8, 43.7, 2, "45% C 2p, 23% O 2p"], [15.4, 29.0, 2, "59% C 2p, 25% H 1s"], [19.4, 41.4, 2, "31% H 1s, 30% C 2s"], [23.2, 41.2, 2, "49% C 2s, 28% H 1s"], [28.8, 68.5, 2, "62% O 2s"], [79.0, 136.9, 6, "100% Cu 3p", "DFT's"], [122.8, 71.9, 2, "100% Cu 3s", "DFT's"], [279.3, 435.5, 4, "99% C 1s", "DFT's"], [521.1, 793.9, 2, "100% O 1s", "DFT's"]], "BEB_cross_section_Å²": {"10 eV": 0.236, "12 eV": 0.76, "15 eV": 1.94, "20 eV": 4.29, "30 eV": 7.7, "50 eV": 10.9, "70 eV": 11.9, "100 eV": 12.1, "200 eV": 10.5, "500 eV": 6.89, "1000 eV": 4.41}, "its_peak": {"eV": 92, "Å²": 12.1}, "BEB_rate_coefficient_for_Maxwellian_electrons_m³_per_s": {"kT = 2 eV": 4e-16, "kT = 3 eV": 2.8e-15, "kT = 5 eV": 1.6e-14, "kT = 10 eV": 8.1e-14}, "agreement": "Its first level, at 8.53 eV, is 2% above ωB97M-V's vertical ionisation energy. Its peak is 19% above that on Hartree–Fock's levels, and its rate at kT = 3 eV is 28% above theirs."}, "in_ωB97M-V": {"dipole_moment_D": 3.8, "mean_polarisability_Å³": 8.44}, "atoms_in_ωB97X-D3(BJ)_Å": "Cu 0.000 0.000 0.000; C -0.053 1.090 -2.858; C 0.171 -0.413 -2.733; O -0.250 -0.944 -1.511; H -1.105 1.329 -2.676; H 0.555 1.626 -2.117; H 0.223 1.462 -3.850; H 1.237 -0.629 -2.917; H -0.394 -0.917 -3.533", "run_times": ["ωB97X-D3(BJ) relaxations of a neutral species, with its vibrations, and its single points in four functionals and with spin–orbit coupling, and its ions at that structure, its Hartree–Fock orbitals and its dipole in small fields, in PySCF (9 atoms): 661 s on 4 vCPUs (AMD EPYC).", "ωB97X-D3(BJ) single points of a neutral and its cation, with the neutral's Hartree–Fock orbitals and G0W0 levels, in PySCF (9 atoms): 80 s on 4 vCPUs (Intel Xeon)."]}